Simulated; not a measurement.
{"formula": "K2CoSi4O10", "space_group": "P-1", "property": "Bader charges", "method": {"name": "r²SCAN+U (U = 2.3 eV on Co), with Bader's analysis of the density", "program": "our DFT code", "known_error": "In our tests on over 100 crystals, our DFT code's and VASP's mean charges of an element differed by 0.01 e in the median, and by about 0.3 e at most, in perchlorates, where our DFT code's match a calculation with all the electrons."}, "notes": ["Sites are numbered by element in the order of the structure's list, and are given only where an element's atoms differ by 0.05 e or more.", "A Bader charge is not an oxidation state: in a salt it's usually smaller, and in an alloy it also counts how the atoms share the space.", "Our own script averages the atoms' charges, and gives any maximum of the density on a bond between two like atoms of a non-metal or metalloid to those atoms.", "The remaining notes are on the crystal's structure and ground state.", "In our tests on oxides, the gap in r²SCAN with a U missed measured ones by 0.5 eV on average, and was about as often too wide as too narrow.", "r²SCAN+U can choose the wrong magnetic order, or give one to a crystal that really has none."], "caution": "The crystal's structure or ground state is in some doubt; see the notes after the results.", "values": {"mean_charges_e": {"K": 0.88, "Co": 1.44, "Si": 3.33, "O": -1.65}, "charges_of_unlike_sites_e": {"O1": -1.69, "O2": -1.57, "O3": -1.7, "O4": -1.58, "O5": -1.7, "O6": -1.7, "O7": -1.7, "O8": -1.59, "O9": -1.6, "O10": -1.7}, "mean_basin_volumes_Å3": {"K": 20.2, "Co": 11.4, "Si": 2.8, "O": 17.5}}, "structure": {"cell": {"a": 7.101, "b": 8.172, "c": 9.973, "alpha": 105.16, "beta": 101.06, "gamma": 112.85}, "sites": [["K", "2i", 0.1729, 0.3113, -0.0012], ["K", "2i", 0.2312, 0.7325, 0.4163], ["Co", "2i", 0.2558, 0.1963, 0.5983], ["Si", "2i", 0.1165, 0.8796, 0.7371], ["Si", "2i", 0.2768, 0.6002, 0.7873], ["Si", "2i", 0.3083, 0.1294, 0.2637], ["Si", "2i", 0.4243, 0.8102, 0.1295], ["O", "2i", 0.0761, 0.1256, 0.1929], ["O", "2i", 0.0902, 0.9294, 0.5935], ["O", "2i", 0.1177, 0.6725, 0.7048], ["O", "2i", 0.1742, 0.3754, 0.7165], ["O", "2i", 0.2786, 0.9185, 0.1691], ["O", "2i", 0.2873, 0.659, 0.9599], ["O", "2i", 0.3425, 0.0378, 0.8712], ["O", "2i", 0.3738, 0.1731, 0.434], ["O", "2i", 0.4536, 0.7006, 0.2346], ["O", "2i", 0.4798, 0.2862, 0.2167]], "relaxed_in": "r²SCAN+U (U = 2.3 eV on Co)", "starting_structure": "a guess, made by putting other elements into another crystal's structure, and relaxing or resizing it with learned potentials"}, "ground_state": {"method": "r²SCAN+U", "program": "our DFT code", "energy_above_hull_meV_per_atom": 0, "magnetic_order": "ferromagnetic", "kind_of_order_is_decided_in_this_method": false}, "notes_on_the_results": {"notes": ["The basins leave out 2% of the cell, where the density is under 0.001 electrons per bohr³.", "The remaining notes are on the crystal's structure and ground state.", "The magnetic order is undecided, since the lowest states are too close to rank with confidence."]}, "run_times": {"this_property": ["Our DFT code, r²SCAN+U single point with Bader charges (34 atoms, 96 k-points, spin-polarised): 2.8 min on 16 vCPUs (Intel Xeon)."]}}